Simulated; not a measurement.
{"formula": "Sc6Rh7Al16", "space_group": "Fm-3m", "property": "optical response and colour of a metal", "method": {"name": "r²SCAN", "program": "dft", "known_error": "In our tests on 21 metals, its reflectance near 633 nm missed the measured one by 4 percentage points in the median, but by 19 to 28 in copper, TiN and AuAl₂, and in an earlier test by 38 in VN."}, "notes": ["The spectrum is that of independent particles, without local fields or spin–orbit coupling. The free electrons' damping isn't calculated, but taken as 0.1 eV. The transitions between bands are smeared by 0.1 eV, and their lifetimes, which would smooth peaks and dips, are left out.", "A reflectance is a flat surface's at normal incidence, and the colour is that of its mirror reflection in daylight. They and ε are means over polarisations. The film is free-standing and has that mean ε, and the sunlight is AM1.5G. The sphere is far smaller than the wavelength, and a value for a range is a mean over photon energy.", "The lowest plasmon is taken as the first energy at which ε₁ rises through zero with an ε₂ under 2, or under 5 if that zero is sharp. The strongest peak of energy loss can lie far higher. Over 8 eV ε₁ often grazes zero, so the plasmon can be many eV wide, and another zero could have counted. Its energy hasn't been tested against measurement."], "structure": {"cell": {"a": 12.3}, "sites": [["Sc", "24e", 0.2949, 0, 0], ["Rh", "4a", 0, 0, 0], ["Rh", "24d", 0, 0.25, 0.25], ["Al", "32f", 0.1197, 0.1197, 0.1197], ["Al", "32f", 0.3327, 0.3327, 0.3327]], "relaxed_in": "r²SCAN", "starting_structure": "a calculated one from the Materials Project"}, "values": {"unscreened_plasma_energy_of_free_electrons_eV": 2.12, "lowest_plasmon_eV": 17.53, "interband_onset_eV": null, "reflectance_percent": {"450 nm": 43, "550 nm": 46, "633 nm": 45, "650 nm": 47}, "permittivity_at_633_nm": {"ε1": 1.1, "ε2": 13}, "interband_ε2": {"0.5 eV": 68, "0.75 eV": 66, "1 eV": 38, "1.25 eV": 25, "1.5 eV": 19, "2 eV": 13, "3 eV": 11, "5 eV": 9.9}, "colour_CIELAB": {"L*": 73, "a*": -1, "b*": 2, "C*": 2}, "sunlight_absorbed_by_an_opaque_piece_percent": 46, "daylight_through_a_10_nm_film_percent": 32, "absorption_of_a_small_sphere_in_water_um2_per_um3": {"400 to 700 nm": 18, "700 to 1350 nm": 6.7}, "mean_interband_ε2_from_800_to_2500_nm": 42}, "ground_state": {"method": "r²SCAN", "program": "dft", "energy_above_hull_meV_per_atom": 4, "magnetic_order": "none"}, "notes_on_the_results": {"notes": ["The mean ε₁ first rises through zero at 0.20 eV, but with an ε₂ of 155 that is too damped to count as a plasmon. The lowest zero that is sharp, or has little loss, is the plasmon at 17.53 eV.", "Up to 8 eV, the mean ε₂ of the transitions between bands has a local peak of 12 at 4.7 eV. It is already over 1 at 0.3 eV, the lowest energy that is looked at, so no onset is given. A clear window, in which it stays under 1 just above the plasmon, is looked for only where the plasmon lies under 5 eV.", "Between 0.5 and 5 eV, a small sphere of it in water absorbs with its most prominent peak at 4.11 eV, where its cross-section for each volume is 38 μm² per μm³ and ε is 1.8 + 8.4i. By 5 eV that cross-section has risen further, to 50. The sphere's plasmon needs ε₁ near −3.5 and a small ε₂."]}, "run_times": {"this_property": ["r²SCAN single point with independent-particle optics (29 atoms, 5×5×5 k-mesh, 204 empty bands): 24 min on 4 vCPUs (AMD EPYC)."]}}